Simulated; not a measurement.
{"guest": "F", "face": "Al(111)", "about": "F on the face and between the atoms under it. That bears on whether it gathers at the face of a growing film of Al, or is buried in it.", "coverage": "1 F atom in the cell, or 2.0 on each nm²", "method": "Plane-wave PAW DFT in VASP 6.6.1, with its usual datasets at 450 eV. rev-vdW-DF2 made the structures, from the proposals of the learned potential PET-MAD. RPBE, BEEF-vdW and r²SCAN+rVV10 are single points on those, with all lengths scaled to each one's own lattice. The face is an ideal one, in a small cell with no other defect, and energies are electronic unless they say otherwise. The slab is Al42, 11.7 Å thick with its lowest 14 atoms held, in a cell of 0.49 nm² by 25.2 Å. Its k-mesh is 3×3 for structures and 7×7 for energies, which are extrapolated from a Gaussian smearing of 0.2 eV, and have a dipole correction. The slab's runs have no spin, and each state was tested for a magnet from one start in rev-vdW-DF2. Against rev-vdW-DF2's, lengths are +0.6% in RPBE, -0.4% in BEEF-vdW, -1.3% in r²SCAN+rVV10. A depth is measured from the surface that a ball of radius 4 Å traces as it rolls over the film's nuclei. An atom is on the face where that is negative, shallow down to 2.15 Å, and deep from there to 4.3 Å.", "search": "PET-MAD relaxed 93 starts of the atom, on the face and under it, and found 7 minima that leave the other atoms on their sites. DFT relaxed the lowest few of each zone. A zone's state is the lowest that ended there. Any structure in which whole planes of the film had slid was set aside, even if lower, since these values are for the unfaulted film. PET-MAD then tried 4 bands between near minima, and 48 pushes of the atom. A top is the highest saddle that DFT converged on the lowest route that was found between two states, and was followed down on both sides. A route may begin at any site on the face whose depth is less than −0.8 Å, since moves along the face are taken to be easier. A lower state or route may exist, and a hop this near the face needn't have the bulk's barrier.", "known_errors": ["Our check against measurements, mostly quoted ones, had only lone atoms in pure metals, with no halogen and only two on a lattice site. It added the interstitials' zero-point energies. For the deepest H's energy against the enthalpy of solution in the bulk, in 14 cases (H), rev-vdW-DF2 was off by a mean 0.11 eV (24% of their mean size), and by 21% in the changes between them, which met our mark. The first figure is 42% in RPBE, 52% in BEEF-vdW and 23% in r²SCAN+rVV10. For the face's state against the deepest, beside the enthalpy of segregation, in 15 cases (C, S, Si and H), rev-vdW-DF2 was off by a mean 0.29 eV (23% of their mean size), and by 56% in the changes between them, which missed our mark. The first figure is 25% in RPBE, 25% in BEEF-vdW and 30% in r²SCAN+rVV10. Those on a lattice site were off by 0.70 eV (50%) and 0.75 eV (79%), against measurements that we had marked beforehand as weak.", "For the barriers against measured ones, most of which are of diffusion in the bulk and were set beside the inner hop's, in 15 cases (C, H, N and O), rev-vdW-DF2 was off by a mean 0.24 eV (18% of their mean size), and by 34% in the changes between them, which missed our mark. The first figure is 17% in RPBE, 19% in BEEF-vdW and 19% in r²SCAN+rVV10.", "In random samples, the differences between a case's states and tops moved by a mean 0.01 eV (1% of their mean size) and at most 0.10 eV, in 174 cases, with two more k-points each way in rev-vdW-DF2. Lone atoms' formation energies then moved by a mean 0.01 eV (1% of their mean size) and at most 0.14 eV, in 171 cases. The Bader charges' grid wasn't tested.", "Our DFT code, a second code with its own datasets, differed on the energies between states and tops by a mean 0.02 eV (1% of their mean size) and at most 0.14 eV, in 122 cases, and in r²SCAN+rVV10 by a mean 0.02 eV (1% of their mean size) and at most 0.15 eV, in 122 cases. It didn't repeat the formation energies.", "On lattice sites, a larger slab moved those differences in rev-vdW-DF2 by a mean 0.11 eV (13% of their mean size) and at most 0.53 eV, in 18 cases, and the formation energies by a mean 0.09 eV (5% of their mean size) and at most 0.59 eV, in 20 cases.", "Between the atoms, a larger slab moved those differences in rev-vdW-DF2 by a mean 0.08 eV (4% of their mean size) and at most 0.37 eV, in 9 cases, and the formation energies by a mean 0.05 eV (4% of their mean size) and at most 0.20 eV, in 9 cases.", "With three times the starts, on the same potential, 1 of 119 states and 1 of 15 tops were new or over 0.05 eV lower."], "states": {"on the face": {"formation_energy_eV": {"from": "HF less ½ H2, in the gas", "rev-vdW-DF2": -1.45, "RPBE": -1.24, "BEEF-vdW": -1.46, "r²SCAN+rVV10": -1.44, "range": "0.22 eV, 16% of their mean size", "signs": "agree"}, "in_rev-vdW-DF2": {"depth_Å": -1.7, "height_over_the_clean_face's_outermost_atoms_Å": 2.37, "nearest_neighbours_Å": {"Al": [1.7]}, "bader_charge_e": -0.87, "largest_move_of_a_film_atom_Å": 0.67, "strain_energy_of_the_film_without_its_guests_on_the_structures_mesh_eV": 0.27, "wavenumbers_cm-1": "119i 77i 560", "it_and_its_neighbours_Å": "F 0.00 0.00 2.37; Al 0.01 -0.05 0.67"}}, "shallow": {"formation_energy_eV": {"from": "HF less ½ H2, in the gas", "rev-vdW-DF2": -0.01, "RPBE": 0.59, "BEEF-vdW": 0.27, "r²SCAN+rVV10": 0.24, "range": "0.60 eV, 216% of their mean size", "signs": "too near zero to tell"}, "energy_over_that_on_the_face_eV": {"rev-vdW-DF2": 1.43, "RPBE": 1.82, "BEEF-vdW": 1.73, "r²SCAN+rVV10": 1.68, "range": "0.39 eV, 23% of their mean size", "signs": "agree"}, "in_rev-vdW-DF2": {"depth_Å": 1.81, "height_over_the_clean_face's_outermost_atoms_Å": -1.5, "nearest_neighbours_Å": {"Al": [2.08, 2.08, 2.08, 2.09]}, "bader_charge_e": -1.12, "largest_move_of_a_film_atom_Å": 0.6, "strain_energy_of_the_film_without_its_guests_on_the_structures_mesh_eV": 0.6, "wavenumbers_cm-1": "157 169 177", "it_and_its_neighbours_Å": "F 0.00 0.00 -1.50; Al 0.62 -1.75 -2.44; Al 1.20 1.42 -2.44; Al -1.83 0.33 -2.44; Al 0.00 0.00 0.59"}}, "deep": {"formation_energy_eV": {"from": "HF less ½ H2, in the gas", "rev-vdW-DF2": 0.1, "RPBE": 0.7, "BEEF-vdW": 0.41, "r²SCAN+rVV10": 0.34, "range": "0.60 eV, 155% of their mean size", "signs": "agree"}, "energy_over_that_on_the_face_eV": {"rev-vdW-DF2": 1.55, "RPBE": 1.94, "BEEF-vdW": 1.87, "r²SCAN+rVV10": 1.78, "range": "0.39 eV, 22% of their mean size", "signs": "agree"}, "in_rev-vdW-DF2": {"depth_Å": 2.73, "height_over_the_clean_face's_outermost_atoms_Å": -2.97, "nearest_neighbours_Å": {"Al": [2.04, 2.04, 2.04, 2.05]}, "bader_charge_e": -1.13, "largest_move_of_a_film_atom_Å": 0.31, "strain_energy_of_the_film_without_its_guests_on_the_structures_mesh_eV": 0.64, "wavenumbers_cm-1": "176 183 189", "it_and_its_neighbours_Å": "F 0.00 0.00 -2.97; Al 1.87 -0.33 -2.22; Al -1.23 -1.45 -2.22; Al -0.64 1.79 -2.22; Al 0.00 0.01 -5.01"}}}, "barriers": {"rates": "By transition-state theory for one atom, at kT/h over the highest in free energy of the top and the two states, with no tunnelling or count of equivalent paths. Only that atom vibrates, harmonically and as in rev-vdW-DF2, with modes under 50 cm⁻¹ raised to that. At a top it has the two modes across its own motion.", "°C": [200, 300, 400], "from the face to the shallow state": {"route": "PET-MAD's route has 1 saddle.", "inward": {"barrier_eV": {"rev-vdW-DF2": 1.74, "RPBE": 2.11, "BEEF-vdW": 2.05, "r²SCAN+rVV10": 2.06, "range": "0.37 eV, 19% of their mean size"}, "rev-vdW-DF2_zero_point_change_to_the_top_eV": -0.02, "rev-vdW-DF2_prefactor_at_300_°C_per_s": "9.2e+11", "log10_rate_constant_per_s": {"rev-vdW-DF2": [-6.4, -3.2, -0.9], "RPBE": [-10.3, -6.4, -3.7], "BEEF-vdW": [-9.7, -5.9, -3.2], "r²SCAN+rVV10": [-9.8, -6.0, -3.3], "range": [3.9, 3.2, 2.8]}}, "outward": {"barrier_eV": {"rev-vdW-DF2": 0.31, "RPBE": 0.29, "BEEF-vdW": 0.32, "r²SCAN+rVV10": 0.38, "range": "0.09 eV, 28% of their mean size"}, "rev-vdW-DF2_zero_point_change_to_the_top_eV": -0.01, "rev-vdW-DF2_prefactor_at_300_°C_per_s": "3.5e+12", "log10_rate_constant_per_s": {"rev-vdW-DF2": [9.3, 9.9, 10.3], "RPBE": [9.6, 10.1, 10.5], "BEEF-vdW": [9.2, 9.8, 10.2], "r²SCAN+rVV10": [8.6, 9.3, 9.8], "range": [1.0, 0.8, 0.7]}}, "top_in_rev-vdW-DF2": {"depth_Å": 0.1, "height_over_the_clean_face's_outermost_atoms_Å": -0.45, "nearest_neighbours_Å": {"Al": [2.03, 2.03, 2.04, 2.19]}, "bader_charge_e": -1.16, "largest_move_of_a_film_atom_Å": 0.33, "strain_energy_of_the_film_without_its_guests_on_the_structures_mesh_eV": 0.65, "wavenumbers_cm-1": "183 184", "it_and_its_neighbours_Å": "F 0.00 0.00 -0.45; Al -0.67 1.82 0.12; Al 1.92 -0.33 0.12; Al -1.25 -1.50 0.13; Al 0.00 -0.01 -2.64"}, "minima_on_its_two_sides_in_rev-vdW-DF2": {"outer": {"is": "on the face", "depth_Å": -1.52, "eV_against_the_top_on_the_structures_mesh": -1.53}, "inner": {"is": "shallow", "depth_Å": 0.74, "eV_against_the_top_on_the_structures_mesh": -0.06}}}, "from the shallow state to the deep state": {"route": "PET-MAD's route has 1 saddle.", "inward": {"barrier_eV": {"rev-vdW-DF2": 0.68, "RPBE": 0.68, "BEEF-vdW": 0.76, "r²SCAN+rVV10": 0.83, "range": "0.15 eV, 20% of their mean size"}, "rev-vdW-DF2_zero_point_change_to_the_top_eV": 0.0, "rev-vdW-DF2_prefactor_at_300_°C_per_s": "2.5e+12", "log10_rate_constant_per_s": {"rev-vdW-DF2": [5.1, 6.4, 7.3], "RPBE": [5.2, 6.4, 7.3], "BEEF-vdW": [4.3, 5.7, 6.7], "r²SCAN+rVV10": [3.5, 5.1, 6.1], "range": [1.7, 1.3, 1.2]}}, "outward": {"barrier_eV": {"rev-vdW-DF2": 0.57, "RPBE": 0.56, "BEEF-vdW": 0.62, "r²SCAN+rVV10": 0.73, "range": "0.17 eV, 27% of their mean size"}, "rev-vdW-DF2_zero_point_change_to_the_top_eV": 0.0, "rev-vdW-DF2_prefactor_at_300_°C_per_s": "3.1e+12", "log10_rate_constant_per_s": {"rev-vdW-DF2": [6.4, 7.5, 8.2], "RPBE": [6.5, 7.6, 8.3], "BEEF-vdW": [5.9, 7.1, 7.9], "r²SCAN+rVV10": [4.7, 6.1, 7.0], "range": [1.8, 1.5, 1.3]}}, "top_in_rev-vdW-DF2": {"depth_Å": 2.45, "height_over_the_clean_face's_outermost_atoms_Å": -2.47, "nearest_neighbours_Å": {"Al": [1.85, 1.85]}, "bader_charge_e": -1.1, "largest_move_of_a_film_atom_Å": 0.48, "strain_energy_of_the_film_without_its_guests_on_the_structures_mesh_eV": 1.01, "wavenumbers_cm-1": "144 409", "it_and_its_neighbours_Å": "F 0.00 0.00 -2.47; Al 0.48 1.76 -2.16; Al -0.11 -1.83 -2.23"}, "minima_on_its_two_sides_in_rev-vdW-DF2": {"outer": {"is": "shallow", "depth_Å": 1.81, "eV_against_the_top_on_the_structures_mesh": -0.61}, "inner": {"is": "deep", "depth_Å": 2.73, "eV_against_the_top_on_the_structures_mesh": -0.47}}}}, "doubts": ["Some of these results are doubtful; see the notes after them."], "notes_on_the_results": {"doubts": ["The state on the face has an imaginary mode, of 119i cm⁻¹, so a lower structure may lie near."]}, "run_times": ["rev-vdW-DF2 single points on a crystal at several volumes in VASP (1 atoms): 364 s on 16 vCPUs (AMD EPYC).", "RPBE single points on a crystal at several volumes in VASP (1 atoms): 19 s on 16 vCPUs (AMD EPYC).", "BEEF-vdW single points on a crystal at several volumes in VASP (1 atoms): 347 s on 16 vCPUs (AMD EPYC).", "r²SCAN+rVV10 single points on a crystal at several volumes in VASP (1 atoms): 100 s on 16 vCPUs (AMD EPYC).", "a search with the learned potential PET-MAD, 6 runs (42 to 43 atoms): 13 to 389 s each on 16 vCPUs (AMD EPYC, Intel Xeon).", "rev-vdW-DF2 relaxation of a slab in VASP, with the learned potential PET-MAD choosing the steps, 10 runs (42 to 43 atoms): 185 to 419 s each on 16 vCPUs (AMD EPYC, Intel Xeon).", "rev-vdW-DF2 single point on a slab in VASP, with Bader's charges by critic2, 6 runs (42 to 43 atoms): 248 to 537 s each on 16 vCPUs (AMD EPYC, Intel Xeon).", "RPBE, BEEF-vdW and r²SCAN+rVV10 single points on a slab in VASP, 6 runs (42 to 43 atoms): 1,180 to 2,238 s each on 16 vCPUs (AMD EPYC, Intel Xeon).", "rev-vdW-DF2 test for spin in VASP (42 atoms): 405 s on 16 vCPUs (AMD EPYC).", "rev-vdW-DF2 test for spin, force constants of a guest, and single point without it in VASP, 5 runs (43 atoms): 488 to 877 s each on 16 vCPUs (AMD EPYC, Intel Xeon).", "rev-vdW-DF2 search for a saddle in VASP, with the learned potential PET-MAD choosing the steps, 2 runs (43 atoms): 443 to 511 s each on 16 vCPUs (AMD EPYC).", "rev-vdW-DF2 relaxations from a saddle's two sides in VASP, with the learned potential PET-MAD choosing the steps, 2 runs (43 atoms): 673 to 791 s each on 16 vCPUs (AMD EPYC, Intel Xeon).", "rev-vdW-DF2 band between two minima in VASP, with the learned potential PET-MAD choosing the steps (43 atoms): 3,789 s on 32 vCPUs (AMD EPYC).", "rev-vdW-DF2 relaxation of a molecule, and its single points in four functionals, in VASP, 2 runs (2 atoms): 132 to 278 s each on 16 vCPUs (AMD EPYC, Intel Xeon)."]}